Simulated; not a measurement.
{"step": "SiH4* → SiH3* + H*", "covered_by": "CH3*, 12 in the cell, or 7.9 a nm²", "face": "TaSi₂(10-12)", "about": "Part of a network of reactions for the thermal atomic layer deposition of TaSi2 on itself. The slab was cut from the crystal at rev-vdW-DF2's lattice (a = 4.800, c = 6.586 Å), and is 7.6 Å thick, with its lowest 52% of atoms held and Si outermost. In rev-vdW-DF2 it had the lowest surface energy of 24 endings of 6 low-index faces that aren't polar, each in its smallest cell, at chemical potentials midway between those of the film's equilibria with its two neighbouring solids. In rev-vdW-DF2's tests of this slab with Cl, CO and an adatom, a finer k-mesh than the energies' moved an energy of adsorption by up to 0.009 eV (0.6%), a wider cell (where the site was the same) by 0.01 eV (0.7%), and more held layers by 0.06 eV (3.8%), where the percentages are of those energies' mean size.", "method": "Plane-wave PAW DFT in our DFT code. rev-vdW-DF2 made the structures and vibrations, from starts that learned potentials proposed, and r²SCAN+rVV10, optB88-vdW and RPBE are single points on those structures. optB88-vdW is close kin to rev-vdW-DF2, so their agreement shows little. RPBE has no dispersion, so it binds large fragments too weakly, to the slab and to each other. A star marks what is adsorbed. Energies are electronic, with no zero-point energy unless they say so. PET-MAD ran with D3 dispersion. The slab is Ta27Si60, with its lowest 45 atoms held, in a cell of 1.53 nm² by 25 Å, with a dipole correction. Its k-mesh is 2×2 shifted for structures and 3×3 shifted for energies, which are extrapolated from a Gaussian smearing of 0.2 eV. Each energy had a search for lower electronic states. rev-vdW-DF2's also tested for a magnet, and the other methods have spin only where it found one. In a bond or a structure the slab's atoms are marked (s) and the layer's (l), and z is from the slab's highest atom under the layer alone. Atoms count as bonded within 1.22 times the sum of their covalent radii plus 0.1 Å, and hollows of different stacking aren't told apart. Wavenumbers are with the slab held still, so by the reduced mass the stretch of a bond to one of its atoms is too low, by up to about half where that atom is much the lighter. The layer is held still too, so the stretch of a heavy atom's bond to one of its light atoms can be several times too low. The layer's copies are spectators, and whatever the equation names is added to them. Every structure has that same count, which stay whole on the slab but are arranged anew, and its energy is taken against the layer alone, as its own search arranged it, which needn't be the lowest way. What is added can squeeze the spectators into the rest of a small cell, which can cost more than on a wide face at this coverage. Only a metal atom that is added, bare or in a complex, may bond to spectators, and not if one of its ligands is their like. Any other bond to one counts as another species, and so as another step. Whether such a layer would form, or last at a process's temperature, isn't tested here. Each reactant and product is at its lowest found, in a cell of its own with the whole layer. But SiH4* was sought by landing the free molecule, so a lower form may lie behind a barrier. A path may pass through such a form, and the values still count from the given one.", "the_layer_alone_in_rev-vdW-DF2": {"copies_by_their_bonds": {"C to 1 Si": 7, "C to 1 Si and 1 Ta; H to 1 Ta": 3, "C to 1 Ta": 2}, "it_rebuilds_the_face": "It moves atoms of the slab by up to about 1.1 Å."}, "search": "The learned potential PET-MAD began 18 scans and 40 guesses with the bonds half made, tried tops in 64 further arrangements of the spectators, and refined the lowest. DFT tried 2 of its lowest paths, and a lower one may exist. Moves between sites, of the spectators too, are taken to be faster than the step.", "known_errors": ["Against 15 barriers of small molecules on Ru, Rh, Ir and NiAl, derived from measurements (three are those of functionals that match molecular beams, one of them RPBE), the mean absolute error was 0.41 eV (46% of the mean size) in rev-vdW-DF2, 0.50 (55%) in r²SCAN+rVV10, 0.35 (39%) in optB88-vdW and 0.16 (18%) in RPBE. On average rev-vdW-DF2 put the 7 from the gas 0.56 eV (77%) too low, the 5 splittings on the surface 0.29 eV (31%) too low and the 3 recombinations 0.28 eV (22%) too high. In rev-vdW-DF2, 29 differences between them of over 0.2 eV (0.87 on average) were 58% off, and 86% had the right sign. So rev-vdW-DF2 missed our pass mark (0.2 eV and 25%, with differences under 50% off and 85% right in sign). RPBE met it. Trends between faces are barely tested. No measured case had a halogen, a precursor or a large ligand, or was on Mo or a silicide.", "That check is of clean faces. Among spectators only two values were checked, water's binding among O on Ru and CO's barrier to burning among O on Rh (with 0.44 of a layer, against the measured 0.5), and the mean absolute error was 0.18 eV (20% of the mean size) in rev-vdW-DF2, 0.33 (37%) in r²SCAN+rVV10, 0.18 (21%) in optB88-vdW and 0.27 (30%) in RPBE. These are too few for a pass.", "A lower arrangement may exist. A fragment that is no step's reactant has seldom had such a start.", "Of 161 random states and tops on covered faces, a search twice as long from another seed found one lower by over 0.1 eV for 29 (18%), by 1.12 eV at most, and only a higher one for 25. It found one for 1 of the 2 that had none.", "In 14 random cases with no spin in the narrower cells, VASP's r²SCAN+rVV10 gave the saddles' heights over their two ends within 0.008 eV of this program's on average (1.0% of their mean size), and 0.04 eV at worst."], "outcome": "The top is a saddle that was converged on DFT's forces, with a negative curvature along its mode. DFT relaxations from its two sides gave the structures before and after it. Those could stop at 0.05 eV/Å, so either may be a shelf and no true minimum. The Si–H distance is already 1.92 Å in the minimum before this saddle, which is past what counts as a bond. DFT also followed that first stretch, and its top lies 0.21 eV lower in rev-vdW-DF2, though that is no converged saddle.", "top_above_the_reactants_eV": {"covered": {"rev-vdW-DF2": 0.2, "r²SCAN+rVV10": 0.26, "optB88-vdW": 0.22, "RPBE": 0.23, "range": "0.06 eV, 26% of their mean size (0.06 eV without RPBE)"}, "clean": {"rev-vdW-DF2": 0.05, "r²SCAN+rVV10": 0.06, "optB88-vdW": 0.07, "RPBE": 0.07}}, "top_above_the_free_molecule_eV": {"covered": {"r²SCAN+rVV10": -0.82, "optB88-vdW": -0.46, "RPBE": 0.46, "signs": "differ, but only by RPBE's"}, "clean": {"rev-vdW-DF2": -0.76, "r²SCAN+rVV10": -0.85, "optB88-vdW": -0.58, "RPBE": -0.13}}, "top_above_the_products_eV": {"covered": {"rev-vdW-DF2": 0.66, "r²SCAN+rVV10": 0.64, "optB88-vdW": 0.62, "RPBE": 0.63, "range": "0.04 eV, 6% of their mean size (0.04 eV without RPBE)"}, "clean": {"rev-vdW-DF2": 0.48, "r²SCAN+rVV10": 0.59, "optB88-vdW": 0.57, "RPBE": 0.46}}, "reaction_energy_eV": {"covered": {"rev-vdW-DF2": -0.46, "r²SCAN+rVV10": -0.38, "optB88-vdW": -0.4, "RPBE": -0.4, "range": "0.08 eV, 20% of their mean size (0.08 eV without RPBE)", "signs": "agree"}, "clean": {"rev-vdW-DF2": -0.43, "r²SCAN+rVV10": -0.53, "optB88-vdW": -0.5, "RPBE": -0.39}}, "rise_of_the_top_from_the_clean_face_eV": {"r²SCAN+rVV10": 0.03, "optB88-vdW": 0.12, "RPBE": 0.58, "signs": "too near zero to tell"}, "rates": {"about": "By transition-state theory, at kT/h over the highest in free energy of the top and the two sides, with no tunnelling, diffusion or count of equivalent paths. Where two fragments meet, a constant is per site, and is to be multiplied by both coverages. The adsorbate's atoms vibrate harmonically on a rigid slab, with imaginary modes and those under 50 cm⁻¹ raised to that, which understates the entropy of what is loosely bound. They leave out the layer's own vibrations and the entropy of its arrangements.", "°C": [200, 300, 400], "forward": {"rev-vdW-DF2_zero_point_change_to_the_top_eV": -0.03, "rev-vdW-DF2_prefactor_over_the_top_at_300_°C_per_s": "1.0e+13", "log10_rate_constant_per_s": {"rev-vdW-DF2": [11.2, 11.5, 11.8], "r²SCAN+rVV10": [10.5, 11.0, 11.4], "optB88-vdW": [11.0, 11.4, 11.6], "RPBE": [10.8, 11.3, 11.6], "range": [0.7, 0.5, 0.4], "range_without_RPBE": [0.7, 0.5, 0.4]}}, "backward": {"rev-vdW-DF2_zero_point_change_to_the_top_eV": -0.06, "rev-vdW-DF2_prefactor_over_the_top_at_300_°C_per_s": "1.3e+13", "log10_rate_constant_per_s": {"rev-vdW-DF2": [6.6, 7.8, 8.6], "r²SCAN+rVV10": [6.8, 8.0, 8.8], "optB88-vdW": [7.0, 8.1, 8.9], "RPBE": [6.9, 8.0, 8.8], "range": [0.4, 0.3, 0.3], "range_without_RPBE": [0.4, 0.3, 0.3]}}, "from_the_gas": {"about": "Of an ideal gas that is trapped at every collision, and then either leaves or takes this step, on 15 sites a nm². It assumes a free way to where the path begins, which may be a ready hole in the layer, so the real chance may be orders of magnitude lower.", "collisions_per_site_and_s_at_10_Pa": [14000.0, 13000.0, 12000.0], "log10_chance_per_collision_if_the_way_in_is_free": {"rev-vdW-DF2": [0.0, 0.0, 0.0], "r²SCAN+rVV10": [0.0, 0.0, 0.0], "optB88-vdW": [0.0, -0.1, -0.2], "RPBE": [-8.3, -7.4, -6.7], "range": [8.3, 7.4, 6.7], "range_without_RPBE": [0.0, 0.1, 0.2]}}}, "in_rev-vdW-DF2": {"apart": {"SiH4*": "Si to 1 Si and 2 Ta; H to 1 Ta (×2)", "H*": "H to 1 Si and 1 Ta", "SiH3*": "Si to 1 Si and 2 Ta; H to 1 Ta"}, "along_the_path": {"before": {"eV_against_the_top_on_the_structures_mesh": -0.21, "parting_Si1–H5_Å": 1.92, "bonded": "Si to 1 Si and 2 Ta; H to 1 Ta; H to 1 Si and 1 Ta"}, "top": {"eV_against_the_top_on_the_structures_mesh": 0.0, "parting_Si1–H5_Å": 2.24, "bonded": "Si to 1 Si and 2 Ta; H to 1 Ta (×2)"}, "after": {"eV_against_the_top_on_the_structures_mesh": -0.11, "parting_Si1–H5_Å": 2.69, "bonded": "Si to 1 Si and 2 Ta; H to 1 Ta; H to 2 Ta"}}, "at_the_top": {"bonds_to_the_slab_Å": {"Si1–Ta(s)": [2.58, 2.73], "Si1–Si(s)": [2.67], "H3–Ta(s)": [1.9], "H5–Ta(s)": [1.82]}, "own_bonds_Å": {"Si1–H2": 1.51, "Si1–H3": 1.68, "Si1–H4": 1.49}, "bader_charge_e": -0.73, "bader_charges_e": {"Si1": 1.51, "H2": -0.64, "H3": -0.6, "H4": -0.65, "H5": -0.36}, "work_function_eV": {"the_layer_alone": 3.86, "with_it": 3.71}, "wavenumbers_cm-1": "297i 138 240 316 417 485 531 680 853 937 1230 1500 1625 2032 2190", "to_the_nearest_spectators_Å": ["H4–C(l) 2.43", "H3–H(l) 2.68", "H3–H(l) 2.83"], "structure_Å": "Si1 0.00 0.00 0.33; H2 -0.46 -0.66 1.61; H3 1.43 -0.88 0.40; H4 0.52 1.30 0.82; H5 -0.95 1.51 -1.03; Ta(s) -1.36 -0.06 -1.86; Ta(s) 1.69 -1.20 -1.45; Si(s) -0.68 -2.33 -0.77; C(l) -0.89 3.24 1.23; H(l) 3.40 -1.39 2.16; H(l) 1.26 -3.52 1.40"}}, "notes": ["In RPBE the reactant lies above the free molecule at this structure, so barriers and rates from that state mean little there."], "doubts": ["The barrier to getting through the layer from the gas has no estimate here, and may be what limits this step.", "Some of these results are doubtful; see the notes after them."], "notes_on_the_results": {"doubts": ["SiH4*, with the layer, moves an atom of the slab by about 1.5 Å, so it doesn't simply lie on the face as that was cut.", "On PET-MAD 12 of 112 starts of SiH4* broke up, so it may split where it reaches the slab, as most of those starts put it in a ready hole in the layer. Its state is only the lowest that stayed whole.", "In rev-vdW-DF2 2 of 4 starts of SiH4* on the clean face didn't stay as they were. The lowest of those became SiH3* + H*, 0.23 eV above the given state, which may be short-lived.", "H*, with the layer, moves an atom of the slab by about 1.3 Å, so it doesn't simply lie on the face as that was cut.", "SiH3*, with the layer, moves an atom of the slab by about 1.74 Å, so it doesn't simply lie on the face as that was cut.", "The top, with the layer, moves an atom of the slab by about 1.51 Å, so it doesn't simply lie on the face as that was cut."]}, "run_times": ["a search for a fragment's layers with the learned potential PET-MAD (167 atoms): 6,184 s on 16 vCPUs (AMD EPYC).", "anneals by molecular dynamics, and relaxations with a learned potential, and not DFT (135 atoms): 141 s on one shared H100.", "relaxations with a learned potential, and not DFT (135 atoms): 2 s on one shared H100.", "rev-vdW-DF2 relaxation of a slab in our DFT code, 5 runs (135 atoms): 178 to 408 s each on 16 vCPUs (AMD EPYC, Intel Xeon).", "rev-vdW-DF2 single point on a slab in our DFT code, with a search for lower electronic states, 3 runs (135 to 140 atoms): 43 to 500 s each on 16 vCPUs (AMD EPYC, Intel Xeon).", "a search for a fragment's poses with the learned potential PET-MAD (92 atoms): 251 s on 16 vCPUs (AMD EPYC).", "a search for a step's saddles with the learned potential PET-MAD, 2 runs (92 to 140 atoms): 328 to 2,180 s each on 16 vCPUs (AMD EPYC).", "a search for a fragment's poses among spectators with the learned potential PET-MAD (140 atoms): 1,732 s on 16 vCPUs (AMD EPYC).", "rev-vdW-DF2 search for a saddle and its ends in our DFT code, with the learned potential PET-MAD choosing the steps, 2 runs (140 atoms): 332 to 1,009 s each on 16 vCPUs (AMD EPYC).", "r²SCAN+rVV10 single point on a slab in our DFT code, with a search for lower electronic states, 2 runs (135 to 140 atoms): 309 to 336 s each on 16 vCPUs (AMD EPYC, Intel Xeon).", "optB88-vdW single point on a slab in our DFT code, with a search for lower electronic states, 2 runs (135 to 140 atoms): 128 to 310 s each on 16 vCPUs (AMD EPYC, Intel Xeon).", "RPBE single point on a slab in our DFT code, with a search for lower electronic states, 2 runs (135 to 140 atoms): 62 to 123 s each on 16 vCPUs (AMD EPYC).", "rev-vdW-DF2 force constants of an adsorbate by finite differences in our DFT code (140 atoms): 939 s on 16 vCPUs (Intel Xeon)."]}